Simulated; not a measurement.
{"formula": "Cr2Sb3", "space_group": "C2/m", "property": "electric field gradients and quadrupole couplings", "method": {"name": "r²SCAN", "program": "dft", "known_error": "In our tests on 74 crystals, none a known magnet or with a U, 83 quadrupole couplings lay typically 10% from the measured ones, but small ones can be far off, and in four salts with nearly degenerate d orbitals Fe's Mössbauer splittings were mostly 1.6 to 3 times too large."}, "notes": ["The gradients are for atoms at rest. Vzz is the tensor's principal value of largest size. A coupling is the size of eQVzz/h, for the isotope's tabulated quadrupole moment Q (Stone, IAEA, INDC(NDS)-0833, 2021). A site's number counts its element's sites in the structure's order.", "Spin–orbit coupling is left out, which can move the gradients at and beside Sb. In our tests it moved some heavy elements' by next to nothing, and Bi's in Bi₂Se₃ by over half.", "The gradients are those of the magnetic state, whose order, uneven filling of the orbitals or slight distortion can give a site a gradient or an asymmetry that the structure's symmetry forbids. Where it makes a site's atoms differ, the largest is given. An NQR line leaves out the hyperfine field of that order, which would split it.", "The remaining notes are on the crystal's structure and ground state.", "r²SCAN puts the magnetic metals Cr, Fe and Co too low in energy beside many of their compounds, so one that has been made can seem unstable, most of all where that element is among its competing phases.", "r²SCAN can give a metal moments that are too large, or that the real one lacks, and can choose the wrong order.", "r²SCAN's large moments on Cr made several metals' volumes over 5% too large in our tests."], "caution": "Some of these results are doubtful; see the notes after them.", "structure": {"cell": {"a": 13.386, "b": 4.084, "c": 9.261, "beta": 113.66}, "sites": [["Cr", "4i", 0.1105, 0, 0.3304], ["Cr", "4i", 0.2376, 0, 0.126], ["Sb", "4i", 0.1116, 0, 0.8059], ["Sb", "4i", 0.3372, 0, 0.4514], ["Sb", "4i", 0.3984, 0, 0.8698]], "relaxed_in": "r²SCAN", "starting_structure": "a guess, made by putting other elements into a known structure and scaling its cell"}, "values": {"sites": {"Cr1": {"Vzz_1e21_V_per_m2": -1.18, "asymmetry": 0.62, "isotope": "53Cr", "quadrupole_coupling_size_MHz": 4.27, "highest_NQR_line_MHz": 2.27}, "Cr2": {"Vzz_1e21_V_per_m2": -1.25, "asymmetry": 0.85, "isotope": "53Cr", "quadrupole_coupling_size_MHz": 4.52, "highest_NQR_line_MHz": 2.51}, "Sb1": {"Vzz_1e21_V_per_m2": -22.3, "asymmetry": 0.98, "isotope": "121Sb", "quadrupole_coupling_size_MHz": 293, "highest_NQR_line_MHz": 77.8}, "Sb2": {"Vzz_1e21_V_per_m2": 20.8, "asymmetry": 0.47, "Vzz_axis": "at 61° to its shortest bond (to Cr)", "isotope": "121Sb", "quadrupole_coupling_size_MHz": 274, "highest_NQR_line_MHz": 79.0}, "Sb3": {"Vzz_1e21_V_per_m2": 16.7, "asymmetry": 0.8, "Vzz_axis": "towards a neighbouring Sb", "isotope": "121Sb", "quadrupole_coupling_size_MHz": 219, "highest_NQR_line_MHz": 59.9}}}, "ground_state": {"method": "r²SCAN", "program": "dft", "energy_above_hull_meV_per_atom": 115, "magnetic_order": "antiferromagnetic"}, "notes_on_the_results": {"notes": ["By Löwdin's projections, Sb1's p orbital along the axis of Vzz holds 1.33 electrons, and the two across it 1.10 each on average; Sb2's p orbital along the axis of Vzz holds 1.03 electrons, and the two across it 1.23 each on average; Sb3's p orbital along the axis of Vzz holds 1.02 electrons, and the two across it 1.24 each on average. These counts move charge from anions to cations, so they compare only between sites with like neighbours, and to about 0.03 electron. In our tests such counts followed large changes of a gradient, but not always those of about 10%.", "At Cr1 and Cr2, a coarser mesh of k-points may change the gradient by up to a quarter, or by 0.04 × 10²¹ V/m² where it is small.", "Where the asymmetry is near 1, Vzz's sign and axis say little.", "The remaining notes are on the crystal's structure and ground state.", "The crystal's relaxation moved far from the starting structure."]}, "run_times": {"this_property": ["r²SCAN single point with electric field gradients, 2 runs (20 atoms, spin-polarised): 58 s (192 k-points) and 1.7 min (384 k-points) on 16 vCPUs (AMD EPYC).", "r²SCAN single point (20 atoms, 192 k-points, spin-polarised): 75 s on 16 vCPUs (AMD EPYC).", "Together these used 63 vCPU-minutes."]}}